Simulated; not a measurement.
{"property": "adsorption energy", "adsorbate": "Zr(NMe2)4", "adsorbate_name": "tetrakis(dimethylamido)zirconium", "adsorbate_formula": "C8H24N4Zr", "surface": "bare Al(111)", "series": ["Adsorption of compounds of Zr on bare Al(111), changing the ligands", "Adsorption of the compounds M(NMe2)4 on bare Al(111), changing the central atom M", "Adsorption of Zr(NMe2)4 on the close-packed faces of bare metals, changing the metal"], "definition": "The energy of the slab with one adsorbate, less those of the relaxed clean slab and the free adsorbate, so that a negative one means binding. It has no zero-point, thermal or spin–orbit term.", "method": "Plane-wave PAW DFT, with a dipole correction and Gaussian smearing of 0.2 eV, extrapolated to none. r²SCAN+rVV10 relaxed the slabs at a cutoff of 570 eV with a shifted 2×2 mesh, and their energies are single points with a Γ-centred 3×3 mesh. rev-vdW-DF2 and vdW-DF2 each relaxed the lowest structure and its references again, with no search of its own (so a looser form may be lower in it) and with the slab scaled to its own lattice, at 510 eV (570 for vdW-DF2). The free adsorbate is in a box, at Γ with 0.01 eV of smearing, relaxed from a conformer that the learned potential OrbMol chose. The DFT code's cutoffs are the middle of a smooth edge, and its single points have its search for lower electronic states. The slab's runs have no spin.", "slab": "The slab was cut from the bulk crystal, with 4 atomic layers. The lowest 2 are held at the bulk's places. Its cell has 64 Al, and one adsorbate on one side, which is 0.91 per nm².", "search": "The learned potential PET-MAD with D3 and another learned potential proposed poses from 240 starts and 48 further moves. DFT took a few steps in 8 trials, and went on to relax 2. The search was for the whole molecule, and didn't look for its reactions, whose products may lie much lower. Starts were put in contact, so a barrier may lie between the gas and a structure here.", "known_errors": "Against 16 measured energies of NH₃ and small organic molecules on Cu, Ag, Au and Pt, r²SCAN+rVV10 failed our check. It missed them by 0.22 eV on average (31% of their mean), always binding too strongly, and changes between like cases by 0.22 eV (42%). The other methods' errors in the energies were 11% in rev-vdW-DF2, 34% in vdW-DF2 and 55% in RPBE (4 cases). None of those adsorbates had Zr. Against the RPA on its own structures, on Cu, Ru, Mo and TiN, r²SCAN+rVV10 bound molecules more strongly by 0.42 eV on average (44%, in 38 cases), and atoms and radicals by 0.45 eV (12%, in 17). rev-vdW-DF2 did so by 21% and 13%. In 70 random cases, two searches that were at least as thorough as this one differed by over 0.05 eV in five (by up to 1.2 eV, or about 50%), and in a sixth only one of them found a minimum with the molecule whole. So a lower structure is missed in a few per cent or more. In 25 cases, 1.3 to 2 times the area moved the energy by 0.02 eV on average (1%), and 0.19 at most. On ten metallic faces two more held layers moved CO's and O's energies by 0.06 eV on average (2%), and by 0.13 at most.", "doubts": ["Some of these results are doubtful; see the notes after them."], "adsorption_energy_eV": {"r²SCAN+rVV10": -1.96, "rev-vdW-DF2": -1.92, "vdW-DF2": -1.24}, "agreement": "The 3 functionals agree on the sign. They span 0.72 eV, or 37% of r²SCAN+rVV10's value.", "log10_of_the_desorption_rate_per_s": {"about": "Only an estimate, which takes the binding energy for the barrier. Its prefactor of 1e16 per second is assumed, and could be off by two or three powers of ten. Each 0.1 eV of error in the energy is about another, and r²SCAN+rVV10 mostly binds too strongly, so the true rate is probably higher, and may lie outside the range. A reaction may come first.", "150 °C": {"r²SCAN+rVV10": -7, "range_over_the_functionals": [-7, 1]}, "300 °C": {"r²SCAN+rVV10": -1, "range_over_the_functionals": [-1, 5]}}, "in_r²SCAN+rVV10": {"geometry": {"about": "A bond here is a distance within 0.4 Å of the sum of two covalent radii, or 0.3 Å with H.", "binding": "2 of its N are each bonded to 1 Al of the surface; its Zr is bonded to 2 Al of the surface.", "bonds_to_the_surface": {"adsorbate N (which had bonds to 2 C and 1 Zr) to surface Al": {"ang": [1.97, 1.98], "bond_index_ICOBI": [0.57, 0.57]}, "adsorbate Zr (which had bonds to 4 N) to surface Al": {"ang": [3.11, 3.14], "bond_index_ICOBI": [0.25, 0.23]}}, "height_of_its_lowest_N_over_the_outermost_Al_ang": 2.48, "its_most_changed_bonds_free_and_adsorbed_ang": {"Zr–N": [[2.058, 2.393], [2.058, 2.385], [2.059, 2.051], [2.058, 2.05]], "C–N": [[1.443, 1.473], [1.443, 1.473], [1.448, 1.474], [1.448, 1.472]]}, "largest_move_in_the_slab_but_for_H_ang": {"Al": 0.56}, "shortest_distance_to_its_periodic_images_ang": 3.51}, "parts_of_the_energy_eV": {"straining_the_slab": 0.6, "straining_the_adsorbate": 2.86, "between_its_periodic_images_without_the_slab": -0.04, "joining_the_two_in_those_shapes": -5.38}, "rVV10's_term_within_the_whole_eV": -0.88, "bader_charges_e": {"warning": "Some basins in these runs were ill defined or lay off the nuclei, so these charges are less sure than usual.", "net_on_the_adsorbate's_atoms": -0.63, "at_its_closest_bonds_before_and_after": {"adsorbate N (which had bonds to 2 C and 1 Zr)": [-1.26, -1.44], "adsorbate Zr (which had bonds to 4 N)": [2.36, 2.17], "surface Al": [0.01, 0.82]}}, "dipole_of_the_free_adsorbate_debye": 0.03, "work_function_clean_and_covered_eV": [4.17, 2.86], "other_relaxed_structures": [{"binding": "1 of its N is bonded to 1 Al of the surface.", "closest_bonds": ["adsorbate N (which had bonds to 2 C and 1 Zr) to surface Al, 2.01 Å"], "energy_from_the_same_zero_eV": -1.49}], "structure": {"about": "In Å, from the slab's nearest atom, with z along the outward normal.", "cell_ang": [[11.281, 0.0, 0.0], [-5.641, 9.77, 0.0], [0.0, 0.0, 31.0]], "adsorbate": ["Zr 0.03 -2.41 2.27", "C -1.12 0.63 2.59", "N 0.03 -0.04 1.97", "C 1.24 0.59 2.55", "H -1.14 0.45 3.68", "H -1.08 1.72 2.43", "H -2.06 0.27 2.17", "H 1.29 1.66 2.29", "H 2.14 0.10 2.18", "H 1.22 0.51 3.64", "C 1.62 -1.85 4.78", "N 1.72 -2.40 3.44", "C 3.09 -2.74 3.13", "H 2.35 -1.04 4.93", "H 0.63 -1.44 4.99", "H 1.83 -2.62 5.55", "H 3.18 -3.15 2.13", "H 3.48 -3.48 3.84", "H 3.74 -1.85 3.19", "C -3.04 -2.06 3.12", "N -1.67 -2.40 3.42", "C -1.57 -2.91 4.77", "H -3.14 -1.67 2.10", "H -3.44 -1.31 3.82", "H -3.69 -2.95 3.18", "H -0.57 -3.32 4.97", "H -1.77 -2.13 5.52", "H -2.29 -3.72 4.94", "C -1.20 -5.39 2.58", "N 0.00 -4.78 1.99", "C 1.16 -5.44 2.62", "H -2.11 -4.91 2.21", "H -1.26 -6.46 2.33", "H -1.18 -5.31 3.67", "H 2.09 -5.08 2.20", "H 1.17 -5.26 3.70", "H 1.12 -6.53 2.46"], "nearest_atoms_of_the_slab": ["Al 0.00 0.00 0.00", "Al 0.02 -4.82 0.02", "Al 2.84 0.05 -0.61", "Al -2.82 -4.84 -0.60", "Al -2.82 0.04 -0.62", "Al 2.82 -4.84 -0.61", "Al -4.25 -2.40 -0.59", "Al 1.40 2.48 -0.61", "Al 4.26 -2.41 -0.60", "Al -1.39 -7.27 -0.60", "Al 1.43 -2.40 -0.51", "Al -1.40 2.47 -0.60", "Al -1.43 -2.41 -0.51", "Al 1.41 -7.27 -0.60"]}}, "as_the_other_functionals_relaxed_it": {"rev-vdW-DF2": {"lattice_longer_by_percent": 1.3, "bond_from_its_N_to_Al_ang": 1.98}, "vdW-DF2": {"lattice_longer_by_percent": 2.6, "bond_from_its_N_to_Al_ang": 1.99}}, "orbital_levels_from_the_vacuum_eV": {"about": "An empty level within 1.2 eV of the vacuum is left out.", "r²SCAN+rVV10": {"free_adsorbate": {"highest_filled": -4.71}}}, "notes_on_the_results": {"doubts": ["In vdW-DF2 an atom of the slab far from the adsorbate moved by 0.3 Å, so that value may depend on the size of the cell, and compare two forms of the slab."]}, "runs_below": "They are those on the slab with its adsorbate, and any that ran out of memory. The references' had like inputs, and are left out with their warnings. The first steps were stopped after six on purpose, which the DFT code can call a failure.", "run_times": ["run in the DFT code that needed more memory: 66 s on 8 vCPUs (AMD EPYC).", "relaxations with a learned potential, and not DFT (101 atoms): 25 s on one shared H100.", "search for poses with the learned potential PET-MAD-S 1.6.0 and D3 (101 atoms): 1,114 s on 16 vCPUs (Intel Xeon).", "r²SCAN+rVV10 first steps from several poses in the DFT code, 2 runs (101 atoms): 412 to 623 s each on 8 vCPUs (AMD EPYC, Intel Xeon).", "r²SCAN+rVV10 relaxation, 2 runs (101 atoms): 85 to 176 s each on 8 vCPUs (AMD EPYC, Intel Xeon).", "r²SCAN+rVV10 single point, 2 runs (101 atoms): 167 to 590 s each on 8 vCPUs (AMD EPYC, Intel Xeon).", "rev-vdW-DF2 relaxation (101 atoms): 212 s on 8 vCPUs (Intel Xeon).", "rev-vdW-DF2 single point (101 atoms): 70 s on 8 vCPUs (Intel Xeon).", "vdW-DF2 relaxation (101 atoms): 376 s on 8 vCPUs (Intel Xeon).", "vdW-DF2 single point (101 atoms): 89 s on 8 vCPUs (Intel Xeon)."]}